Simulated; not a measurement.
{"formula": "CdGeP2", "space_group": "I-42d", "property": "point defect", "of": {"defect": "Li on Cd's site"}, "method": {"name": "HSE06 supercell at one k-point, with the atoms held where r²SCAN left them after a search in PBEsol, and corrected for its size", "program": "VASP 6.6.1, with our DFT code for the band gap and the permittivities, and pydefect 0.10.1 for the correction", "known_error": "Only two deep acceptors' levels were checked, which were 0.06 and 0.13 eV deeper than measured."}, "notes": ["Charges from +3 to −1 were calculated, in a supercell of 48 atoms whose images lie 10.6 Å apart. There, at one mean-value k-point, away from Γ, VASP relaxed 13 defect structures with PBEsol, and then, with r²SCAN, the best at each charge that the defect held. A relaxation stops, often at its first step in the second functional, once it is predicted to gain under 4 meV more in the first or 8 meV in the second, and that gain is counted. One that runs out of steps may have up to 50 meV left. The size correction (after Kumagai and Oba) uses a static permittivity of 13.2 to 13.3 by axis.", "Only the nearest neighbours are listed, so longer bonds may be left out.", "A shallow level's depth isn't the hybrid's own, since the model takes its mass and permittivity from the study in r²SCAN.", "The remaining notes are on the crystal's structure and ground state.", "The gap in r²SCAN is typically 20 to 30% too narrow, by our tests."], "caution": "Some of these results are doubtful; see the notes after them.", "values": {"host_band_gap_eV": 1.67, "stable_charges": [0, -1], "transition_levels": [{"charges": "0/-1", "above_valence_band_eV": 0.02, "below_conduction_band_eV": 1.65, "kind": "shallow acceptor"}]}, "structure": {"cell": {"a": 5.76, "c": 10.828}, "sites": [["Cd", "4a", 0, 0, 0], ["Ge", "4b", 0, 0, 0.5], ["P", "8d", 0.2834, 0.25, 0.125]], "relaxed_in": "r²SCAN", "starting_structure": "a measured one from the Crystallography Open Database"}, "ground_state": {"method": "r²SCAN", "program": "our DFT code", "energy_above_hull_meV_per_atom": 0, "magnetic_order": "none"}, "notes_on_the_results": {"notes": ["VASP then ran HSE06 on two of the defect's structures and on the perfect cell, with the atoms held. Those are the states that were stable in r²SCAN or might become so, and the hybrid hasn't tested any other charge. The valence-band top is the perfect cell's highest level, moved by r²SCAN's step from its k-point to the true top, and the gap of 1.7 eV is HSE06's by our DFT code.", "As the Fermi level rises through the gap, the defect's charge goes from 0 to −1. (0/−1) is shallow: no deeper state of its hole was found, and a hydrogen-like model with a calculated band mass of 0.31 free-electron masses binds it by roughly 0.024 eV. No positive state was found to be stable in the gap.", "Counting from the valence-band top, the study from r²SCAN's energies, in the same gap, has (0/−1) shallow, about 0.024 eV from the valence-band top by a hydrogen-like model.", "At a charge of −1, it has 4 P at 2.46 Å, where Cd had 4 P at 2.56 Å.", "In HSE06 some of the charge is in a band at a charge of 0, so that state is left out.", "These further numbers aren't settled. A state at a charge of 0 isn't counted, since some of the charge is in a band. If it is counted, then by HSE06's own states, at 0 and −1, (0/−1) lies 0.08 eV inside the valence band. The energy of so spread a hole depends on the cell. At its one k-point, the perfect crystal's highest filled level lies 0.39 eV below the valence-band top, and the hole gains up to 0.12 eV by exchange with itself."]}, "run_times": {"this_property": ["Our DFT code, r²SCAN single point (8 atoms, 75 k-points): 7 s on 4 vCPUs (Intel Xeon).", "Our DFT code, HSE06 single point with band energies (8 atoms, 75 k-points, bands at 3 k-points): 31 s on 16 vCPUs (AMD EPYC).", "Our DFT code, r²SCAN single point with band energies (8 atoms, 5×5×5 k-mesh, bands at 4 k-points): 11 s on 4 vCPUs (Intel Xeon).", "Our DFT code, r²SCAN DFPT Γ-point phonons, permittivity and Born charges with their ground state (8 atoms, 147 k-points, 256-point k-mesh for the field's response in a reduced basis): 2.2 min on 16 vCPUs (AMD EPYC).", "Our DFT code, r²SCAN DFPT permittivity and Born charges with their ground state (8 atoms, 600 k-points, 1,152-point non-uniform k-mesh for the field's response in a reduced basis): 15 min on 16 vCPUs (Intel Xeon).", "pydefect, finite-size charge corrections, 15 runs: 1 to 3 s each on 4 vCPUs, summing to 30 s.", "Its runs, timed or not, include those on the perfect crystal, and the semilocal search for the defect's structures."]}}